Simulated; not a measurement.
{"formula": "HfTi2Pt9", "space_group": "P4/mmm", "property": "electric field gradients and quadrupole couplings", "method": {"name": "r²SCAN", "program": "dft", "known_error": "These runs use's own PAW data, which differ from the ground state's."}, "notes": ["The gradients are for atoms at rest. Vzz is the tensor's principal value of largest size. A site's number counts its element's sites in the structure's order.", "Spin–orbit coupling is left out, which can move the gradients at and beside Hf and Pt. In our tests it moved some heavy elements' by next to nothing, and Bi's in Bi₂Se₃ by over half."], "caution": "Some of these results are doubtful; see the notes after them.", "values": {"sites": {"Hf": {"Vzz_1e21_V_per_m2": null}, "Ti": {"Vzz_1e21_V_per_m2": 0.0}, "Pt1": {"Vzz_1e21_V_per_m2": -10.5, "asymmetry": 0.0, "Vzz_axis": "along c"}, "Pt2": {"Vzz_1e21_V_per_m2": -8.7, "asymmetry": 0.26, "Vzz_axis": "at right angles to c"}, "Pt3": {"Vzz_1e21_V_per_m2": -9.17, "asymmetry": 0.0, "Vzz_axis": "along c"}, "Pt4": {"Vzz_1e21_V_per_m2": -9.66, "asymmetry": 0.1, "Vzz_axis": "at right angles to c"}}}, "structure": {"cell": {"a": 3.951, "c": 11.851}, "sites": [["Hf", "1a", 0, 0, 0], ["Ti", "2g", 0, 0, 0.3359], ["Pt", "1c", 0.5, 0.5, 0], ["Pt", "2e", 0, 0.5, 0.5], ["Pt", "2h", 0.5, 0.5, 0.3358], ["Pt", "4i", 0, 0.5, 0.1718]], "relaxed_in": "r²SCAN", "starting_structure": "a calculated one from the Alexandria database"}, "ground_state": {"method": "r²SCAN", "program": "dft", "energy_above_hull_meV_per_atom": 9, "magnetic_order": "none"}, "notes_on_the_results": {"notes": ["In 10²¹ V/m², Vzz comes out as +0.24 (asymmetry 0.00) at Hf. That isn't given as a value, since it changes much with the k-points.", "By Löwdin's projections in the DFT code, Pt1's d orbitals hold 8.97 electrons, and dxy + dx²−y² − (dxz + dyz)/2 − dz² is −0.01, with z along the axis of Vzz; Pt3's d orbitals hold 8.98 electrons, and dxy + dx²−y² − (dxz + dyz)/2 − dz² is −0.02, with z along the axis of Vzz; Pt4's d orbitals hold 8.98 electrons, and dxy + dx²−y² − (dxz + dyz)/2 − dz² is −0.02, with z along the axis of Vzz. These counts move charge from anions to cations, so they compare only between sites with like neighbours, and to about 0.03 electron. A positive imbalance makes Vzz more positive, but uneven p orbitals, which aren't counted, often outweigh it.", "At Ti, Vzz is under 0.005 in size, and is counted as zero.", "The gradient at Pt1, Pt2, Pt3 and Pt4 is what is left of large parts that cancel.", "We haven't compared a gradient at Pt1, Pt2, Pt3 and Pt4 with measurement, so the known error doesn't cover it."]}, "run_times": {"this_property": ["r²SCAN single point with electric field gradients (12 atoms, 1,014 k-points): 2.5 min on 4 vCPUs (Intel Xeon).", "r²SCAN single point with electric field gradients on a coarser k-mesh as a check (12 atoms, 486 k-points): 23 s on 4 vCPUs (Intel Xeon).", "r²SCAN single point (12 atoms, 486 k-points): 32 s on 4 vCPUs (AMD EPYC).", "Together these used 14 vCPU-minutes."]}}